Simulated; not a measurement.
{"formula": "TaSi2", "space_group": "P6_422", "property": "formation and cohesive energy", "units": {"formation energy": "eV per atom", "cohesive energy": "eV per atom"}, "notes": ["The measured volume is a single paper's, mostly at room temperature, and other papers' can differ from it by 1 or 2%.", "These energies are for 0 K, without zero-point motion, and without spin–orbit coupling unless their method names it.", "The starting structure is a measured one from the Crystallography Open Database, with 9 atoms in the primitive cell.", "Each ground state has the lowest of a few collinear magnetic orders, which needn't be the real crystal's.", "A method without structure_from relaxed the crystal itself. Its time sums all of its runs on this crystal, with any search of magnetic orders. A method with structure_from starts from that ground state, whose runs its time leaves out, and so does one with relaxed_again_from, which then relaxes the crystal by its own method. Runs on elements and free atoms, which many crystals share, are mostly left out too. Machines differ, so like runs' times can differ severalfold. K-points are counted before symmetry."], "calculated": {"learned potentials": [{"method": "MACE-MPA-0 (a learned potential that was trained on PBE), at its own relaxed structure and not DFT's", "program": "UPET 0.3.1; MACE 0.3.16; ASE 3.30", "values": {"formation energy": -0.486}, "vCPU_hours": 0.33, "longest_run": "The learned potentials MACE-MPA-0, PET-MAD, PET-OMat and PET-OMATPES, relaxation in each (22 atoms): 41 s on 4 vCPUs (AMD EPYC)", "time_is_shared_with": ["PET-MAD", "PET-OMATPES", "PET-OMat"]}, {"method": "PET-MAD (a learned potential that was trained on r²SCAN), at its own relaxed structure and not DFT's", "program": "UPET 0.3.1; MACE 0.3.16; ASE 3.30", "values": {"formation energy": -0.46}, "vCPU_hours": 0.33, "longest_run": "The learned potentials MACE-MPA-0, PET-MAD, PET-OMat and PET-OMATPES, relaxation in each (22 atoms): 41 s on 4 vCPUs (AMD EPYC)", "time_is_shared_with": ["PET-OMATPES", "PET-OMat", "MACE-MPA-0"]}, {"method": "PET-OMat (a learned potential that was trained on PBE), at its own relaxed structure and not DFT's", "program": "UPET 0.3.1; MACE 0.3.16; ASE 3.30", "values": {"formation energy": -0.467}, "vCPU_hours": 0.33, "longest_run": "The learned potentials MACE-MPA-0, PET-MAD, PET-OMat and PET-OMATPES, relaxation in each (22 atoms): 41 s on 4 vCPUs (AMD EPYC)", "time_is_shared_with": ["PET-MAD", "PET-OMATPES", "MACE-MPA-0"]}, {"method": "PET-OMATPES (a learned potential that was trained on r²SCAN), at its own relaxed structure and not DFT's", "program": "UPET 0.3.1; MACE 0.3.16; ASE 3.30", "values": {"formation energy": -0.454}, "vCPU_hours": 0.33, "longest_run": "The learned potentials MACE-MPA-0, PET-MAD, PET-OMat and PET-OMATPES, relaxation in each (22 atoms): 41 s on 4 vCPUs (AMD EPYC)", "time_is_shared_with": ["PET-MAD", "PET-OMat", "MACE-MPA-0"]}], "the local density approximation": [{"method": "LDA", "program": "our DFT code", "notes": ["Its PAW files were made for PBE, and in tests two programs' LDA formation energies typically differed by 0.01 eV per atom, and by 0.02 in oxides."], "values": {"formation energy": -0.569}, "volume_above_measured_percent": -2.9, "magnetic_order": "none", "vCPU_hours": 0.058, "longest_run": "Our DFT code, LDA single point with band energies (9 atoms, 486 k-points, bands at 152 k-points): 13 s on 4 vCPUs (AMD EPYC)"}], "GGAs": [{"method": "AM05", "program": "VASP 6.6.1", "values": {"formation energy": -0.632}, "volume_above_measured_percent": -1.9, "magnetic_order": "none"}, {"method": "BLYP", "program": "our DFT code", "values": {"formation energy": -0.136}, "volume_above_measured_percent": 6.1, "magnetic_order": "none", "vCPU_hours": 0.069, "longest_run": "Our DFT code, BLYP relaxation (9 atoms, 800 k-points, 5 steps): 12 s on 4 vCPUs (AMD EPYC)"}, {"method": "PBE", "program": "VASP 6.6.1", "values": {"formation energy": -0.477}, "volume_above_measured_percent": 1.3, "magnetic_order": "none"}, {"method": "PBE", "program": "our DFT code", "values": {"formation energy": -0.48}, "volume_above_measured_percent": 1.3, "magnetic_order": "none", "vCPU_hours": 0.056, "longest_run": "Our DFT code, PBE single point with band energies (9 atoms, 384 k-points, bands at 152 k-points): 12 s on 4 vCPUs (AMD EPYC)"}, {"method": "PBEsol", "program": "our DFT code", "values": {"formation energy": -0.583}, "volume_above_measured_percent": -1.2, "magnetic_order": "none", "vCPU_hours": 0.056, "longest_run": "Our DFT code, PBEsol single point with band energies (9 atoms, 384 k-points, bands at 152 k-points): 12 s on 4 vCPUs (AMD EPYC)"}, {"method": "PBEsol", "program": "VASP 6.6.1", "values": {"formation energy": -0.581}, "volume_above_measured_percent": -1.1, "magnetic_order": "none"}, {"method": "revPBE", "program": "our DFT code", "values": {"formation energy": -0.456}, "volume_above_measured_percent": 2.4, "magnetic_order": "none", "vCPU_hours": 0.057, "longest_run": "Our DFT code, revPBE single point with band energies (9 atoms, 384 k-points, bands at 152 k-points): 11 s on 4 vCPUs (AMD EPYC)"}, {"method": "RPBE", "program": "our DFT code", "values": {"formation energy": -0.447}, "volume_above_measured_percent": 2.8, "magnetic_order": "none", "vCPU_hours": 0.059, "longest_run": "Our DFT code, RPBE single point with band energies (9 atoms, 384 k-points, bands at 152 k-points): 13 s on 4 vCPUs (AMD EPYC)"}], "GGAs with dispersion forces": [{"method": "BEEF-vdW", "program": "VASP 6.6.1", "values": {"formation energy": -0.454}, "volume_above_measured_percent": 0.8, "magnetic_order": "none"}, {"method": "optB86b-vdW", "program": "VASP 6.6.1", "values": {"formation energy": -0.464}, "volume_above_measured_percent": 0.7, "magnetic_order": "none"}, {"method": "optB88-vdW", "program": "VASP 6.6.1", "values": {"formation energy": -0.34}, "volume_above_measured_percent": 2.4, "magnetic_order": "none"}, {"method": "PBE+D3", "program": "our DFT code", "values": {"formation energy": -0.604}, "volume_above_measured_percent": -2.0, "magnetic_order": "none", "vCPU_hours": 0.054, "longest_run": "Our DFT code, PBE+D3 single point with band energies (9 atoms, 486 k-points, bands at 152 k-points): 12 s on 4 vCPUs (AMD EPYC)"}, {"method": "rev-vdW-DF2", "program": "VASP 6.6.1", "values": {"formation energy": -0.458}, "volume_above_measured_percent": 0.8, "magnetic_order": "none"}, {"method": "revPBE+D3", "program": "our DFT code", "values": {"formation energy": -0.702}, "volume_above_measured_percent": -3.8, "magnetic_order": "none", "vCPU_hours": 0.058, "longest_run": "Our DFT code, revPBE+D3 single point with band energies (9 atoms, 486 k-points, bands at 152 k-points): 12 s on 4 vCPUs (AMD EPYC)"}, {"method": "rVV10", "program": "VASP 6.6.1", "values": {"formation energy": -0.335}, "volume_above_measured_percent": 2.7, "magnetic_order": "none"}, {"method": "vdW-DF-cx", "program": "VASP 6.6.1", "values": {"formation energy": -0.527}, "volume_above_measured_percent": -0.2, "magnetic_order": "none"}, {"method": "vdW-DF2", "program": "VASP 6.6.1", "values": {"formation energy": -0.051}, "volume_above_measured_percent": 7.4, "magnetic_order": "none"}, {"method": "vdW-DF3-opt2", "program": "VASP 6.6.1", "values": {"formation energy": -0.469}, "volume_above_measured_percent": 0.5, "magnetic_order": "none"}, {"method": "BEEF-vdW, with its ensemble's spread", "program": "VASP 6.6.1", "relaxed_again_from": "r²SCAN", "uncertainty_of_the_calculation": {"formation energy": 0.26}, "values": {"formation energy": -0.454}}], "meta-GGAs": [{"method": "LAK", "program": "VASP 6.6.1", "values": {"formation energy": -0.363}, "volume_above_measured_percent": 0.9, "magnetic_order": "none"}, {"method": "MS2", "program": "VASP 6.6.1", "values": {"formation energy": -0.358}, "volume_above_measured_percent": -1.2, "magnetic_order": "none"}, {"method": "OFR2", "program": "VASP 6.6.1", "notes": ["In our tests this functional took one or more elements, which it isn't run on, to energies that seem too low by over 0.1 eV per atom. A compound could do the same."], "values": {"formation energy": -0.437}, "volume_above_measured_percent": -0.9, "magnetic_order": "none"}, {"method": "revTPSS", "program": "VASP 6.6.1", "notes": ["In our tests this functional took one or more elements, which it isn't run on, to energies that seem too low by over 0.1 eV per atom. A compound could do the same."], "values": {"formation energy": -0.635}, "volume_above_measured_percent": -1.7, "magnetic_order": "none"}, {"method": "r²SCAN", "program": "our DFT code", "values": {"formation energy": -0.46, "cohesive energy": 6.22}, "volume_above_measured_percent": -0.4, "magnetic_order": "none", "vCPU_hours": 0.17, "H100_GPU_hours": 0.00073, "longest_run": "Our DFT code, r²SCAN single point (9 atoms, 384 k-points, spin-polarised, light settings): 29 s on 4 vCPUs (AMD EPYC 7R43)"}, {"method": "r²SCAN", "program": "VASP 6.6.1", "values": {"formation energy": -0.45, "cohesive energy": 6.2}, "volume_above_measured_percent": -0.5, "magnetic_order": "none"}, {"method": "r²SCAN", "program": "ABINIT 10.8.3", "values": {"formation energy": -0.452}, "volume_above_measured_percent": -0.3, "magnetic_order": "none"}, {"method": "r²SCAN+D3", "program": "our DFT code", "values": {"formation energy": -0.521}, "volume_above_measured_percent": -1.9, "magnetic_order": "none", "vCPU_hours": 0.07, "longest_run": "Our DFT code, r²SCAN+D3 single point with band energies (9 atoms, 384 k-points, bands at 152 k-points): 15 s on 4 vCPUs (AMD EPYC)"}, {"method": "r²SCAN+D4", "program": "our DFT code", "values": {"formation energy": -0.493}, "volume_above_measured_percent": -1.1, "magnetic_order": "none", "vCPU_hours": 0.069, "longest_run": "Our DFT code, r²SCAN+D4 single point with band energies (9 atoms, 384 k-points, bands at 152 k-points): 13 s on 4 vCPUs (AMD EPYC)"}, {"method": "r²SCAN+rVV10", "program": "our DFT code", "values": {"formation energy": -0.486, "cohesive energy": 6.48}, "volume_above_measured_percent": -0.9, "magnetic_order": "none", "vCPU_hours": 0.11, "longest_run": "Our DFT code, r²SCAN+rVV10 single point (9 atoms, 968 k-points): 11 s on 4 vCPUs (AMD EPYC)"}, {"method": "r²SCAN-L", "program": "VASP 6.6.1", "notes": ["In our tests this functional took one or more elements, which it isn't run on, to energies that seem too low by over 0.1 eV per atom. A compound could do the same."], "values": {"formation energy": -0.34}, "volume_above_measured_percent": 0.3, "magnetic_order": "none"}, {"method": "SCAN", "program": "VASP 6.6.1", "values": {"formation energy": -0.413}, "volume_above_measured_percent": -1.5, "magnetic_order": "none"}, {"method": "r²SCAN+rVV10, corrected for spin–orbit coupling", "program": "our DFT code", "structure_from": "r²SCAN+rVV10", "spin_orbit_shift_from": {"formation energy": "r²SCAN+rVV10+SOC in our DFT code", "cohesive energy": "r²SCAN+rVV10+SOC in our DFT code"}, "values": {"formation energy": -0.483, "cohesive energy": 6.31}, "vCPU_hours": 0.053, "longest_run": "Our DFT code, r²SCAN+rVV10+SOC single point with density of states (9 atoms, 180 k-points, 1,440-point k-mesh for the density of states): 12 s on 16 vCPUs (AMD EPYC)"}, {"method": "r²SCAN, corrected for spin–orbit coupling", "program": "our DFT code", "structure_from": "r²SCAN", "spin_orbit_shift_from": {"formation energy": "r²SCAN+SOC in our DFT code", "cohesive energy": "r²SCAN+SOC in our DFT code"}, "values": {"formation energy": -0.457, "cohesive energy": 6.06}, "vCPU_hours": 0.16, "longest_run": "Our DFT code, r²SCAN+SOC single point with density of states (9 atoms, 180 k-points, 1,440-point k-mesh for the density of states): 37 s on 16 vCPUs (Intel Xeon)"}], "hybrid functionals": [{"method": "B3LYP", "program": "our DFT code", "values": {"formation energy": -0.216}, "volume_above_measured_percent": 3.0, "magnetic_order": "none", "vCPU_hours": 1.5, "longest_run": "Our DFT code, B3LYP single point (9 atoms, 108 k-points, spin-polarised): 2.5 min on 16 vCPUs (Intel Xeon)"}, {"method": "HSE06", "program": "our DFT code", "values": {"formation energy": -0.536}, "volume_above_measured_percent": -0.6, "magnetic_order": "none", "vCPU_hours": 0.8, "longest_run": "Our DFT code, HSE06 relaxation (9 atoms, 108 k-points, 4 steps): 67 s on 16 vCPUs (Intel Xeon)"}, {"method": "HSE06", "program": "VASP 6.6.1", "values": {"formation energy": -0.528}, "volume_above_measured_percent": -0.8, "magnetic_order": "ferromagnetic, too faint to trust"}, {"method": "HSE06+D3", "program": "our DFT code", "values": {"formation energy": -0.686}, "volume_above_measured_percent": -4.7, "magnetic_order": "none", "vCPU_hours": 1.2, "longest_run": "Our DFT code, HSE06+D3 relaxation (9 atoms, 108 k-points, 5 steps): 2.3 min on 16 vCPUs (Intel Xeon)"}, {"method": "HSEsol", "program": "our DFT code", "values": {"formation energy": -0.595}, "volume_above_measured_percent": -2.2, "magnetic_order": "none", "vCPU_hours": 1.5, "longest_run": "Our DFT code, HSEsol relaxation (9 atoms, 108 k-points, 5 steps): 2.7 min on 16 vCPUs (Intel Xeon)"}, {"method": "PBE0", "program": "our DFT code", "values": {"formation energy": -0.55}, "volume_above_measured_percent": -0.8, "magnetic_order": "none", "vCPU_hours": 1.2, "longest_run": "Our DFT code, PBE0 relaxation (9 atoms, 108 k-points, 4 steps): 2.0 min on 16 vCPUs (Intel Xeon)"}, {"method": "r²SCAN0", "program": "our DFT code", "values": {"formation energy": -0.551}, "volume_above_measured_percent": -1.8, "magnetic_order": "none", "vCPU_hours": 1.6, "longest_run": "Our DFT code, r²SCAN0 relaxation (9 atoms, 108 k-points, 5 steps): 3.1 min on 16 vCPUs (Intel Xeon)"}, {"method": "r²SCANh", "program": "our DFT code", "values": {"formation energy": -0.497}, "volume_above_measured_percent": -1.0, "magnetic_order": "none", "vCPU_hours": 1.8, "longest_run": "Our DFT code, r²SCANh single point (9 atoms, 108 k-points, spin-polarised): 2.1 min on 16 vCPUs (Intel Xeon)"}, {"method": "HSE06, corrected for spin–orbit coupling", "program": "our DFT code", "structure_from": "HSE06", "spin_orbit_shift_from": {"formation energy": "r²SCAN+SOC in our DFT code"}, "values": {"formation energy": -0.533}, "vCPU_hours": 0.04, "longest_run": "Our DFT code, r²SCAN+SOC single point with density of states (9 atoms, 180 k-points, 1,440-point k-mesh for the density of states): 9 s on 16 vCPUs (AMD EPYC)"}], "the RPA": [{"method": "RPA", "program": "VASP 6.6.1", "structure_from": "r²SCAN", "uncertainty_of_the_calculation": {"formation energy": 0.03, "cohesive energy": 0.1}, "notes": ["The RPA's orbitals, r²SCAN's and not PBEsol's, were chosen here partly because they matched measured energies and volumes slightly better, in tests that may have included this crystal."], "values": {"formation energy": -0.44, "cohesive energy": 6.1}}]}, "without_a_value": [{"methods": ["AFQMC on cohesion, on r²SCAN in our DFT code"], "why": "Our set-up doesn't run it: AFQMC isn't set up for Ta, for want of an atomic dataset with which its Hartree–Fock and RPA parts are known to be sound."}, {"methods": ["diffusion Monte Carlo on cohesion, on r²SCAN in our DFT code"], "why": "Our set-up doesn't run it: As it's set up here, diffusion Monte Carlo takes only an insulator without moments, and this crystal isn't one."}]}